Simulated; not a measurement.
{"material": "amorphous SiO₂/largely crystalline HfO₂ with an oxide layer of 75% Al and 25% Ti", "family": "dipole layers between amorphous silica and largely crystalline hafnia", "design": {"dopant": "Al", "codopant": "Ti", "share": 25}, "added_cations_1e14_per_cm2": {"Al": 5.44, "Ti": 1.81}, "method": "Learned potentials made this structure. NEP89 quenched the two films, and PET-MAD relaxed them, and then, with every mass set to 25 u, melted the middle of the stack at 5000 K, held it at 3200 K for 4.5 ps, cooled it to 1400 K in 9 ps and then to 100 K, and relaxed it. r²SCAN at 500 eV (PAW, Γ point, dipole correction) then relaxed it for up to 12 steps, towards 0.12 eV/Å. Atoms tagged 0 stayed where the potentials put them, and those tagged 2 moved as one body. The undoped stacks' and crystalline oxides' values were calculated beforehand in the DFT code, with the same PAW files. A threshold shift is the vacuum step of a blank, which is the same stack with a layer of HfO₂, less this stack's.", "check_against_measurements": "This method missed its check: for six elements, differences between mean shifts were 0.32 V off, where 0.25 was allowed and predicting no change gives 0.44. That supports a large change's direction, and not its size. The other quantities are unchecked. Measured with Al alone, in other stacks: +40 mV for each 10¹⁴/cm² (Suarez-Segovia et al., IEEE Electron Device Letters), and +0.12 V for 0.56 nm of its oxide (Zheng et al., IEEE Transactions on Electron Devices, 2022). Measured with Ti alone, in other stacks: about +0.25 V for 1 nm of its oxide (Maeng et al., Applied Physics Letters 96, 082905, 2010).", "limits": "There is no silicon channel, gate metal or fixed charge, and the layer was put at the interface by hand. The potentials have no explicit long-range electrostatics. PET-MAD's energies favour large dipoles more than r²SCAN's do, so it probably exaggerates differences between layers. The slab's free faces can set its gap. The melt's height is fixed by an assumed volume for each oxide, which the added thickness mostly repeats.", "note": "This is one small glass. Its step scatters from glass to glass by 0.6 to 1.2 V, depending on the layer, so only the mean of many is a prediction. A state's shares are as the DFT code divides it among the atoms, and another division would give other shares.", "zero_of_the_shifts": "The blank only adds HfO₂ to HfO₂, which should shift nothing, yet its vacuum step lies 0.26 ± 0.05 V from that of the stack with no layer, for an unknown cause. So the zero of these shifts is unsure by about that much, and those from the blank were mostly more negative than the measured ones.", "threshold_shift_of_all_cells_V": {"mean": 0.167, "standard_error": 0.069, "cells": 128, "mean_from_the_stack_with_no_layer": 0.431}, "r2SCAN": {"vacuum_step_hafnia_less_silica_eV": -1.614, "slab_gap_eV": 3.535, "highest_filled_state_shares": {"O": 0.95, "Si": 0.01, "Hf": 0.01, "Ti": 0.0, "Al": 0.02}, "lowest_empty_state_shares": {"O": 0.22, "Si": 0.0, "Hf": 0.08, "Ti": 0.69, "Al": 0.0}, "threshold_shift_V": 0.245, "largest_force_left_eV_per_angstrom": 0.558, "dopants": {"Al": {"effective_coordination_number": 4.05, "oxygen_bond_angstrom": 1.783, "share_of_its_oxygens_on_Si": 0.33, "share_of_its_oxygens_on_Hf": 0.57}, "Ti": {"effective_coordination_number": 3.62, "oxygen_bond_angstrom": 1.824, "share_of_its_oxygens_on_Si": 0.14, "share_of_its_oxygens_on_Hf": 0.57}}, "Si_O_Si_bridges": 41, "oxygens_on_one_Si": 14, "O_O_bonds": 0}, "structure_from_the_learned_potentials": {"cell_angstrom": [10.5, 10.5, 29.0], "elements": "O O Si O O O O Si Si O O Si O O O Si O O Si Si Si O O Si O O O Si O O Si Si O O O O O Si Si O O O Si Si O O Si O O Si O O O O O O O O O Si O Si Si O O O O Si Si O O Si Hf O O O Hf Hf O O O Hf O Hf O Hf Hf O O Hf Hf O O O O Hf O O O O Hf Hf O Hf Hf O O O O O O O O O Hf Hf Hf Hf O O O O O Hf O O Hf O O O O Hf O O O Hf Hf O O O Hf O O O O O O O Ti Al Al O Al O O O O Al Al O O O O Ti Al", "tags": "100010111010110001101101111100110011101101010001000101011110010100001000112212121111212222222122211212122112112211121222122111111112122211221221111111111111111111111", "positions_angstrom": [[9.621, 1.938, 11.273], [0.514, 7.755, 8.237], [7.578, 5.099, 6.275], [5.448, 2.96, 7.629], [9.963, 9.886, 11.155], [6.96, 9.418, 6.058], [8.89, 7.564, 15.312], [8.722, 3.146, 11.777], [2.642, 0.519, 9.718], [1.35, 4.02, 5.691], [7.738, 5.124, 15.413], [0.034, 3.964, 6.675], [1.213, 1.222, 9.97], [3.192, 9.833, 15.374], [3.249, 5.728, 5.921], [6.077, 6.374, 8.529], [7.47, 6.648, 5.701], [9.832, 6.061, 9.941], [10.188, 0.775, 10.31], [3.808, 7.034, 6.685], [5.895, 3.187, 10.949], [7.518, 3.526, 10.763], [5.039, 7.69, 5.856], [8.414, 9.783, 11.78], [0.77, 6.596, 12.048], [7.66, 0.112, 10.643], [5.698, 1.605, 10.736], [7.052, 6.874, 11.588], [6.71, 7.757, 7.962], [0.316, 5.029, 7.867], [6.23, 0.253, 9.979], [4.08, 9.314, 11.536], [4.504, 6.445, 8.059], [2.979, 3.756, 7.762], [8.292, 0.022, 13.176], [3.108, 0.079, 11.196], [8.389, 6.028, 12.061], [4.164, 3.02, 8.586], [9.905, 5.859, 11.538], [7.705, 8.342, 11.704], [4.05, 3.232, 5.438], [1.931, 6.165, 9.755], [5.555, 2.891, 6.023], [9.068, 6.036, 15.766], [9.461, 0.794, 8.869], [3.743, 1.508, 8.995], [9.966, 0.881, 7.34], [5.238, 9.507, 10.355], [0.534, 10.145, 7.027], [2.902, 4.169, 6.171], [2.411, 9.718, 8.766], [6.437, 6.411, 10.125], [6.595, 4.036, 5.511], [5.578, 3.778, 12.443], [0.008, 2.388, 7.063], [5.852, 8.996, 15.871], [4.733, 9.393, 12.983], [3.163, 5.482, 12.038], [3.126, 7.989, 11.313], [0.559, 6.25, 8.878], [9.084, 4.483, 6.11], [2.899, 0.594, 16.311], [1.488, 8.949, 7.681], [4.796, 3.82, 9.895], [8.576, 0.774, 6.53], [6.12, 1.372, 5.848], [6.996, 5.216, 7.81], [7.029, 0.372, 6.784], [2.293, 6.593, 11.304], [2.605, 8.134, 6.795], [6.599, 0.377, 8.408], [6.583, 7.89, 6.338], [3.418, 3.936, 15.809], [2.854, 9.046, 19.908], [6.426, 5.502, 23.554], [1.506, 0.254, 21.748], [1.192, 5.291, 18.22], [2.618, 9.0, 22.03], [8.214, 2.031, 19.971], [9.283, 3.752, 21.549], [5.365, 2.327, 18.936], [6.563, 3.785, 14.646], [9.695, 5.969, 17.296], [9.234, 3.77, 19.37], [3.983, 2.003, 23.518], [1.562, 9.339, 18.306], [0.031, 0.25, 23.135], [4.036, 0.254, 21.554], [9.232, 2.003, 23.509], [2.62, 2.003, 22.038], [7.867, 5.501, 22.026], [9.23, 5.506, 23.505], [6.427, 8.996, 23.554], [0.29, 0.008, 19.175], [1.174, 2.002, 23.562], [5.282, 0.248, 23.139], [4.034, 3.75, 21.554], [5.152, 5.504, 19.071], [7.258, 1.933, 15.403], [6.753, 3.749, 21.747], [4.008, 7.299, 19.426], [5.281, 7.248, 23.132], [10.371, 5.458, 19.748], [5.281, 3.749, 23.14], [7.869, 2.0, 22.031], [7.951, 5.507, 19.937], [2.693, 5.547, 19.812], [1.504, 3.751, 21.748], [2.916, 3.955, 17.779], [3.125, 7.719, 17.658], [9.281, 7.25, 21.542], [6.754, 0.25, 21.744], [0.608, 7.676, 18.837], [3.674, 7.4, 14.722], [6.886, 2.191, 17.437], [0.029, 3.751, 23.137], [6.725, 8.863, 17.577], [2.617, 5.503, 22.032], [1.173, 5.504, 23.556], [9.285, 0.255, 21.547], [7.619, 3.959, 18.06], [4.032, 7.249, 21.548], [6.426, 1.998, 23.558], [4.565, 0.428, 19.438], [0.299, 3.527, 18.174], [7.313, 6.975, 17.964], [8.879, 0.204, 19.285], [3.09, 1.921, 19.95], [9.492, 0.087, 15.452], [10.077, 2.405, 14.98], [1.336, 0.694, 16.79], [0.028, 7.251, 23.129], [8.16, 8.897, 19.94], [1.5, 7.252, 21.737], [3.984, 8.999, 23.504], [7.867, 9.0, 22.024], [3.951, 3.697, 19.434], [3.485, 0.133, 17.809], [6.751, 7.25, 21.737], [1.175, 8.998, 23.554], [9.213, 7.172, 19.225], [9.233, 9.002, 23.499], [3.982, 5.504, 23.509], [8.955, 1.602, 17.626], [5.547, 3.456, 16.397], [8.165, 2.868, 13.279], [4.723, 4.792, 14.507], [10.029, 4.24, 12.053], [2.423, 7.466, 15.956], [4.57, 8.95, 14.65], [9.665, 8.941, 16.02], [5.886, 6.564, 12.633], [4.67, 5.341, 12.826], [0.894, 8.555, 16.33], [10.199, 5.327, 14.785], [1.95, 3.768, 14.358], [5.325, 8.792, 19.121], [8.586, 1.254, 14.355], [6.812, 5.44, 18.587], [6.625, 0.313, 18.317], [3.438, 1.964, 15.731], [8.824, 9.142, 17.6], [2.039, 5.717, 16.266], [0.261, 3.843, 14.028], [10.26, 1.374, 16.454]]}, "structure_after_r2SCAN": {"cell_angstrom": [10.5, 10.5, 29.0], "elements": "O O Si O O O O Si Si O O Si O O O Si O O Si Si Si O O Si O O O Si O O Si Si O O O O O Si Si O O O Si Si O O Si O O Si O O O O O O O O O Si O Si Si O O O O Si Si O O Si Hf O O O Hf Hf O O O Hf O Hf O Hf Hf O O Hf Hf O O O O Hf O O O O Hf Hf O Hf Hf O O O O O O O O O Hf Hf Hf Hf O O O O O Hf O O Hf O O O O Hf O O O Hf Hf O O O Hf O O O O O O O Ti Al Al O Al O O O O Al Al O O O O Ti Al", "tags": "100010111010110001101101111100110011101101010001000101011110010100001000112212121111212222222122211212122112112211121222122111111112122211221221111111111111111111111", "positions_angstrom": [[9.653, 1.774, 11.325], [0.514, 7.755, 8.237], [7.578, 5.099, 6.275], [5.448, 2.96, 7.629], [9.999, 9.733, 10.976], [6.96, 9.418, 6.058], [8.889, 7.192, 14.997], [8.715, 3.038, 11.629], [2.659, 0.515, 9.708], [1.35, 4.02, 5.691], [7.657, 4.797, 15.186], [0.034, 3.964, 6.675], [1.23, 1.213, 9.961], [3.091, 9.192, 15.103], [3.249, 5.728, 5.921], [6.077, 6.374, 8.529], [7.47, 6.648, 5.701], [9.813, 6.1, 9.916], [10.229, 0.693, 10.273], [3.808, 7.034, 6.685], [5.892, 3.14, 10.919], [7.524, 3.398, 10.608], [5.039, 7.69, 5.856], [8.466, 9.605, 11.63], [0.775, 6.477, 12.022], [7.63, 0.04, 10.648], [5.676, 1.545, 10.747], [7.048, 6.744, 11.576], [6.71, 7.757, 7.962], [0.316, 5.029, 7.867], [6.21, 0.208, 9.964], [4.056, 9.231, 11.425], [4.504, 6.445, 8.059], [2.979, 3.756, 7.762], [8.442, -0.272, 13.076], [3.112, 0.034, 11.176], [8.383, 5.885, 12.045], [4.164, 3.02, 8.586], [9.897, 5.768, 11.491], [7.75, 8.184, 11.5], [4.05, 3.232, 5.438], [1.933, 6.102, 9.717], [5.555, 2.891, 6.023], [9.029, 5.653, 15.43], [9.461, 0.794, 8.869], [3.743, 1.508, 8.995], [9.966, 0.881, 7.34], [5.194, 9.456, 10.241], [0.534, 10.145, 7.027], [2.902, 4.169, 6.171], [2.411, 9.718, 8.766], [6.388, 6.314, 10.128], [6.595, 4.036, 5.511], [5.665, 3.731, 12.416], [0.008, 2.388, 7.063], [5.797, 8.448, 15.608], [4.77, 9.24, 12.842], [3.21, 5.395, 11.952], [3.066, 7.934, 11.252], [0.559, 6.25, 8.878], [9.084, 4.483, 6.11], [2.859, 0.029, 15.98], [1.488, 8.949, 7.681], [4.79, 3.789, 9.895], [8.576, 0.774, 6.53], [6.12, 1.372, 5.848], [6.996, 5.216, 7.81], [7.029, 0.372, 6.784], [2.296, 6.496, 11.265], [2.605, 8.134, 6.795], [6.599, 0.377, 8.408], [6.583, 7.89, 6.338], [3.385, 3.331, 15.462], [2.757, 8.431, 19.554], [6.292, 4.852, 23.185], [1.373, -0.396, 21.379], [1.088, 4.6, 17.753], [2.484, 8.351, 21.661], [8.024, 1.41, 19.646], [9.15, 3.102, 21.18], [5.251, 1.73, 18.623], [6.525, 3.425, 14.385], [9.687, 5.506, 16.945], [9.08, 3.059, 18.936], [3.85, 1.354, 23.149], [1.456, 8.807, 18.006], [-0.102, -0.4, 22.766], [3.903, -0.396, 21.185], [9.098, 1.353, 23.14], [2.487, 1.354, 21.67], [7.734, 4.851, 21.657], [9.097, 4.856, 23.136], [6.294, 8.347, 23.185], [0.172, -0.457, 18.783], [1.041, 1.352, 23.193], [5.149, -0.402, 22.77], [3.9, 3.101, 21.186], [5.043, 4.9, 18.703], [7.242, 1.54, 15.111], [6.619, 3.099, 21.378], [3.905, 6.679, 19.065], [5.147, 6.599, 22.763], [10.299, 4.712, 19.277], [5.148, 3.1, 22.771], [7.736, 1.351, 21.663], [7.862, 4.83, 19.572], [2.565, 4.916, 19.401], [1.37, 3.102, 21.38], [2.765, 3.293, 17.393], [3.069, 7.177, 17.293], [9.148, 6.6, 21.174], [6.62, -0.4, 21.376], [0.457, 7.219, 18.611], [3.702, 6.895, 14.272], [6.745, 1.601, 17.102], [-0.105, 3.102, 22.768], [6.667, 8.27, 17.299], [2.484, 4.853, 21.663], [1.04, 4.854, 23.187], [9.152, -0.395, 21.178], [7.489, 3.381, 17.679], [3.898, 6.599, 21.179], [6.293, 1.348, 23.189], [4.506, -0.187, 19.103], [0.153, 2.816, 17.523], [7.263, 6.38, 17.651], [8.758, -0.409, 18.955], [2.962, 1.297, 19.578], [9.584, -0.218, 15.372], [10.081, 2.07, 14.822], [1.344, 0.224, 16.533], [-0.105, 6.601, 22.76], [8.043, 8.257, 19.577], [1.367, 6.602, 21.368], [3.85, 8.349, 23.136], [7.734, 8.35, 21.655], [3.818, 3.066, 19.068], [3.499, -0.452, 17.45], [6.618, 6.601, 21.368], [1.042, 8.348, 23.185], [9.139, 6.527, 18.899], [9.099, 8.352, 23.131], [3.848, 4.854, 23.141], [8.824, 1.149, 17.422], [5.406, 2.854, 16.099], [8.217, 2.78, 13.145], [4.682, 4.478, 14.482], [10.036, 4.112, 11.794], [2.389, 6.989, 15.61], [4.573, 8.481, 14.363], [9.637, 8.577, 15.733], [5.913, 6.524, 12.677], [4.543, 5.5, 13.049], [0.844, 8.037, 16.058], [10.166, 4.933, 14.47], [1.907, 3.31, 14.012], [5.239, 8.157, 18.818], [8.695, 0.9, 14.287], [6.706, 4.854, 18.228], [6.526, -0.283, 18.015], [3.416, 1.338, 15.288], [8.713, 8.657, 17.272], [2.022, 5.237, 15.915], [0.204, 3.426, 13.726], [10.35, 1.195, 16.43]]}, "run_times": ["melt and quench of 2 cells with the learned potential PET-MAD, 64 runs (165 atoms): 2,324 to 6,083 s each on 4 vCPUs (AMD EPYC, Intel Xeon).", "r²SCAN relaxation, 128 runs (165 atoms): 109 to 715 s each on 16 vCPUs (AMD EPYC, Intel Xeon).", "HSE06 single point, 4 runs (165 atoms): 461 to 932 s each on 16 vCPUs (AMD EPYC, Intel Xeon)."]}